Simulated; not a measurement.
{"formula": "Sr2ZrVO6", "space_group": "Pnma", "property": "Bader charges", "method": {"name": "r²SCAN+U (U = 1 eV on V), with Bader's analysis of the density", "program": "our DFT code", "known_error": "In our tests on over 100 crystals, our DFT code's and VASP's mean charges of an element differed by 0.01 e in the median, and by about 0.3 e at most, in perchlorates, where our DFT code's match a calculation with all the electrons."}, "notes": ["Sites are numbered by element in the order of the structure's list, and are given only where an element's atoms differ by 0.05 e or more.", "A Bader charge is not an oxidation state: in a salt it's usually smaller, and in an alloy it also counts how the atoms share the space.", "Our own script averages the atoms' charges, and gives any maximum of the density on a bond between two like atoms of a non-metal or metalloid to those atoms.", "The remaining notes are on the crystal's structure and ground state.", "r²SCAN+U can choose the wrong magnetic order, or give one to a crystal that really has none.", "A U can give moments to a compound with one d electron that really has none, as it does the metal SrVO₃, and VO₂, whose ions really pair."], "caution": "The crystal's structure or ground state is in some doubt; see the notes after the results.", "structure": {"cell": {"a": 11.258, "b": 8.061, "c": 5.638}, "sites": [["Sr", "8d", 0.1243, 0.0003, 0.2464], ["Zr", "4c", 0.3753, 0.25, 0.2473], ["V", "4c", 0.1259, 0.25, 0.7459], ["O", "4c", 0.0004, 0.25, 0.5296], ["O", "4c", 0.0074, 0.25, 0.0073], ["O", "4c", 0.2406, 0.25, 0.4871], ["O", "4c", 0.2462, 0.25, 0.9684], ["O", "8d", 0.1252, 0.006, 0.7393]], "relaxed_in": "r²SCAN+U (U = 1 eV on V)", "starting_structure": "a calculated one from the Materials Project"}, "values": {"mean_charges_e": {"Sr": 1.63, "Zr": 2.6, "V": 2.25, "O": -1.35}, "charges_of_unlike_sites_e": {"O1": -1.33, "O2": -1.37, "O3": -1.36, "O4": -1.32, "O5": -1.37}, "mean_basin_volumes_Å3": {"Sr": 16.3, "Zr": 9.6, "V": 6.7, "O": 13.2}}, "ground_state": {"method": "r²SCAN+U", "program": "our DFT code", "energy_above_hull_meV_per_atom": 26, "magnetic_order": "antiferromagnetic"}, "notes_on_the_results": {"notes": ["The remaining notes are on the crystal's structure and ground state.", "Another structure of this formula, one from the Materials Project in space group P2_1/m, lies 8 meV per atom below the crystal."]}, "run_times": {"this_property": ["Our DFT code, r²SCAN+U single point with Bader charges (40 atoms, 80 k-points, spin-polarised): 2.8 min on 16 vCPUs (Intel Xeon)."]}}